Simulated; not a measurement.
{"formula": "Pr2O2Te", "space_group": "I4/mmm", "property": "self-trapping of a carrier as a small polaron", "of": {"carrier": "electron"}, "method": {"name": "r²SCAN supercell at one k-point, searched from several distortions in PBEsol, with the carrier's self-interaction avoided by taking its energy from an orbital of the distorted, neutral cell and its forces from a run with a twentieth of it", "program": "VASP 6.6.1, with our DFT code for the permittivities", "known_error": "In 34 cases in oxides and halides, of which only three were free holes, it agreed with measurement on whether a carrier traps itself."}, "notes": ["A starting distortion around a single atom was calculated for Pr, and for no other element. The 4f shell of Pr is frozen, so the electron can't go into it here. If it does in the real crystal, it is trapped more deeply.", "The values leave out spin–orbit coupling.", "The remaining notes are on the crystal's structure and ground state.", "Pr is calculated as trivalent, with its 4f electrons held in the core, so their moment and levels are left out. Its PAW file is pslibrary's, regenerated with an added f projector that was set by agreement with VASP.", "Pr's filled 4f level can really lie above the anions' bands, and narrow the gap greatly.", "The gap in r²SCAN is usually too narrow, unless a real 4f level lies inside it.", "With spin–orbit coupling a gap in r²SCAN is usually too narrow, so it needn't be nearer the real one than the gap without.", "The ground state's values with spin–orbit coupling are our DFT code's without it, plus the changes that VASP finds in r²SCAN, since our DFT code can't add it with our PAW files that hold 4f electrons in the core."], "caution": "The crystal's structure or ground state is in some doubt; see the notes after the results.", "structure": {"cell": {"a": 4.097, "c": 13.063}, "sites": [["Pr", "4e", 0, 0, 0.3406], ["O", "4d", 0, 0.5, 0.25], ["Te", "2a", 0, 0, 0]], "relaxed_in": "r²SCAN", "starting_structure": "a measured one from the Crystallography Open Database"}, "values": {"trapping_energy_eV": 0.0}, "ground_state": {"method": "r²SCAN", "program": "our DFT code", "energy_above_hull_meV_per_atom": 0, "magnetic_order_without_4f_moments": "none"}, "notes_on_the_results": {"notes": ["The supercell has 60 atoms, and its images lie 11.6 Å apart. In that cell, at one mean-value k-point, away from Γ, VASP relaxed two starting distortions with PBEsol, in which none bound the electron, and then the likeliest of them with r²SCAN. In r²SCAN, at that k-point, the undistorted cell's lowest empty orbital is 89% on Pr and 6% on Te, counting only what lies within spheres about the atoms, which would miss much of it if it is s-like.", "No self-trapped electron was found. From the likeliest starting structure it spread too far to count as localised in both functionals, even when the forces that it exerts on the atoms were artificially increased. So the trapping energy is given as 0. A large polaron, wider than the cell, isn't ruled out.", "The remaining notes are on the crystal's structure and ground state.", "The ground state's band edges weren't searched for again with spin–orbit coupling, so its gap with that may be too wide."]}, "run_times": {"this_property": ["Our DFT code, r²SCAN single point (5 atoms, 100 k-points): 9 s on 4 vCPUs (Intel Xeon).", "Our DFT code, r²SCAN DFPT Γ-point phonons, permittivity and Born charges with their ground state (5 atoms, 147 k-points, 256-point k-mesh for the field's response in a reduced basis, 1,872-point k-mesh for the sum of the electric susceptibility): 3.2 min on 4 vCPUs (Intel Xeon).", "pydefect, finite-size charge corrections: 2 s on 4 vCPUs (Intel Xeon)."]}}